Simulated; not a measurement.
{"formula": "CH3CsN2O", "space_group": "P2_12_12_1", "property": "Seebeck coefficient against doping and temperature", "of": {"carriers": "holes"}, "method": {"name": "Boltzmann equation at a constant relaxation time, on r²SCAN's bands with spin–orbit coupling and without rVV10", "program": "The DFT code and BoltzTraP2 26.3.1", "known_error": "In our only tests with gaps over 1 eV in r²SCAN, on three oxides and TiCoSb, whose gaps reach 2.2 eV, it fell short of all 14 measured coefficients, typically by a third. Our checks add no k-points between the lines that a note describes, so a value can occasionally be off by several times what they show, above all where many bands cross near an edge, as in a supercell."}, "notes": ["Each mass is that of one parabolic band with as many holes and the same conductivity or Seebeck coefficient.", "The values without an axis are for grains of all orientations side by side.", "While one sign of carrier conducts, the coefficient depends on how the relaxation time changes with energy, and not on its length. The second set of values has scattering in proportion to the density of states, which in doped crystals missed measurements by more, nearly always falling short, and sometimes had the wrong sign.", "Doping only moves the Fermi level in the static crystal's bands, which is crude at 10²¹ per cm³. Phonon drag and polarons are left out, and whether the crystal can be so doped or so heated isn't calculated.", "The remaining notes are on the crystal's structure and ground state.", "The gap in r²SCAN+rVV10 is typically 20 to 30% too narrow, by our tests."], "caution": "Some of these results are doubtful; see the notes after them.", "structure": {"cell": {"a": 6.37, "b": 7.179, "c": 8.81}, "sites": [["Cs", "4a", 0.1526, 0.0761, 0.1279], ["C", "4a", 0.1911, 0.5842, 0.0489], ["O", "4a", 0.0406, 0.4682, 0.0627], ["N", "4a", 0.1762, 0.393, 0.6719], ["N", "4a", 0.2179, 0.6859, 0.9238], ["H", "4a", 0.0402, 0.3198, 0.6544], ["H", "4a", 0.1555, 0.229, 0.439], ["H", "4a", 0.181, 0.4929, 0.7549]], "relaxed_in": "r²SCAN+rVV10", "starting_structure": "a calculated one from the Materials Project"}, "values": {"net_doping_per_cm3": [1e+18, 1e+19, 1e+20, 1e+21], "seebeck_coefficient_microvolt_per_K": {"300 K": [702, 504, 309, 138], "600 K": [796, 598, 400, 205], "900 K": [826, 627, 429, 230]}, "seebeck_coefficient_with_scattering_by_density_of_states_microvolt_per_K": {"300 K": [627, 429, 233, 51], "600 K": [731, 533, 334, 138], "900 K": [777, 579, 380, 181]}, "seebeck_coefficient_by_axis_microvolt_per_K": {"a": {"300 K": [698, 500, 305, 133], "600 K": [791, 592, 394, 199], "900 K": [822, 624, 425, 226]}, "b": {"300 K": [696, 498, 303, 136], "600 K": [806, 608, 410, 218], "900 K": [838, 639, 441, 242]}, "c": {"300 K": [709, 511, 316, 143], "600 K": [795, 596, 398, 202], "900 K": [822, 624, 425, 225]}}, "conductivity_over_relaxation_time_1e18_per_ohm_m_s": {"300 K": [0.0037, 0.037, 0.36, 2.6], "600 K": [0.0016, 0.016, 0.15, 1.3], "900 K": [0.00096, 0.0095, 0.095, 0.87]}, "conductivity_over_relaxation_time_by_axis_1e18_per_ohm_m_s": {"a": {"300 K": [0.0039, 0.038, 0.37, 2.7], "600 K": [0.0015, 0.015, 0.15, 1.3], "900 K": [0.00093, 0.0093, 0.092, 0.84]}, "b": {"300 K": [0.0024, 0.024, 0.23, 1.6], "600 K": [0.001, 0.01, 0.1, 0.89], "900 K": [0.00067, 0.0067, 0.066, 0.61]}, "c": {"300 K": [0.0049, 0.049, 0.47, 3.6], "600 K": [0.0021, 0.021, 0.21, 1.8], "900 K": [0.0013, 0.013, 0.13, 1.2]}}, "fermi_level_below_the_valence_band_top_eV": {"300 K": [-0.15, -0.09, -0.03, 0.04], "600 K": [-0.39, -0.27, -0.15, -0.02], "900 K": [-0.63, -0.46, -0.28, -0.09]}, "conductivity_mass_in_electron_masses": {"300 K": [7.6, 7.6, 7.9, 11], "600 K": [18, 18, 18, 21], "900 K": [29, 30, 30, 32]}, "seebeck_mass_in_electron_masses": {"300 K": [5.0, 5.0, 5.1, 5.4], "600 K": [5.2, 5.2, 5.2, 5.0], "900 K": [4.4, 4.4, 4.3, 4.1]}, "highest_power_factor_over_relaxation_time_1e10_W_per_m_K2_s": {"300 K": 5.3, "600 K": 5.6, "900 K": 4.6}, "doping_at_that_power_factor_per_cm3": {"300 K": 6e+20, "600 K": 1e+21, "900 K": 1e+21}, "seebeck_coefficient_at_that_power_factor_microvolt_per_K": {"300 K": 174, "600 K": 205, "900 K": 230}, "gap_of_these_bands_eV": 4.98}, "ground_state": {"method": "r²SCAN+rVV10", "program": "dft", "energy_above_hull_meV_per_atom": 4, "magnetic_order": "none"}, "notes_on_the_results": {"notes": ["The holes are so heavy that they may hop rather than move in bands, which the calculation assumes.", "The bands have a gap of 4.98 eV, against a gap of 4.98 eV without spin–orbit coupling. Without spin–orbit coupling the ground state has a narrower gap, of 4.85 eV, but these bands' own was kept.", "Within 0.3 eV of their top, the valence bands have maxima at Γ (one valley), at Γ (one valley, 0.07 eV lower) and at the zone-boundary point k = (0, 0.5, 0.5) (one valley, shared by 2 bands, 0.12 eV lower). Here k is in the reciprocal axes of the conventional cell. Valleys with a barrier of under 15 meV between them count as one. Where two bands cross, the interpolation can make the crossing look like a valley.", "The sums count the calculated bands' states within 1.2 eV of the band edges, with BoltzTraP2's limit on the Fermi function's argument (fd._FD_XMAX) set to 60. For the second set, our script finds the mean squared velocity at each energy in bins of 0.005 meV, on up to eight randomly shifted k-meshes.", "BoltzTraP2 interpolated the bands from 288 k-points that symmetry leaves distinct, and misses further points near the edges by about 1 meV. The crystal's lattice planes lie up to 8.8 Å apart, so each k-point near a band edge was put on a line of 12 across the zone, at right angles to those planes. As a check, the sums were repeated with lines of half as many, and with a Fourier series that is smoother from one line to the next, each time with other random shifts. That changes the given tables of Seebeck coefficients and conductivities by 2% or less, with a coefficient's size taken as at least 86 μV/K and at most 500.", "The highest power factor is sought among the dopings of 10¹⁷ to 10²¹ per cm³ that give the coefficient the carriers' own sign, and leave the Fermi level within 0.5 eV of the gap. At 600 and 900 K it is still rising at one of those limits."]}, "run_times": {"this_property": ["r²SCAN single point (32 atoms, 24 k-points): 16 s on 4 vCPUs (AMD EPYC).", "r²SCAN single point (32 atoms, 96 k-points): 13 s on 16 vCPUs (AMD EPYC).", "r²SCAN single point with band energies (32 atoms, 24 k-points, bands at 52 k-points): 16 s on 16 vCPUs (AMD EPYC).", "r²SCAN single point with band energies (32 atoms, 24 k-points, bands at 4 k-points): 18 s on 4 vCPUs (AMD EPYC).", "r²SCAN+SOC single point with band energies, 3 runs (32 atoms, 24 k-points): from 26 s (bands at 26 k-points) to 67 s (bands at 55 k-points) on 16 vCPUs (AMD EPYC), summing to 2.1 min.", "r²SCAN+SOC single point with band energies (32 atoms, 24 k-points, bands at 212 k-points): 17 min on 16 vCPUs (Intel Xeon).", "BoltzTraP2, band interpolation and Boltzmann transport, 3 runs (32 atoms, 36 bands): from 29 s to 36 s (both of those: 288 irreducible k-points) on 4 vCPUs (Intel Xeon), summing to 1.7 min.", "BoltzTraP2, band interpolation and search for valleys (32 atoms, 36 bands, 82 irreducible k-points): 3 s on 4 vCPUs (AMD EPYC).", "Together these used 5.4 vCPU-hours."]}}